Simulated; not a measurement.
{"formula": "Ba3TeS2", "space_group": "P-3m1", "property": "Seebeck coefficient against doping and temperature", "of": {"carriers": "holes"}, "method": {"name": "Boltzmann equation at a constant relaxation time, on r²SCAN's bands with spin–orbit coupling and without rVV10", "program": "The DFT code and BoltzTraP2 26.3.1", "known_error": "In our only tests with gaps over 1 eV in r²SCAN, on three oxides and TiCoSb, whose gaps reach 2.2 eV, it fell short of all 14 measured coefficients, typically by a third. Our checks add no k-points between the lines that a note describes, so a value can occasionally be off by several times what they show, above all where many bands cross near an edge, as in a supercell."}, "notes": ["Each mass is that of one parabolic band with as many holes and the same conductivity or Seebeck coefficient.", "While one sign of carrier conducts, the coefficient depends on how the relaxation time changes with energy, and not on its length. The second set of values has scattering in proportion to the density of states, which in doped crystals missed measurements by more, nearly always falling short, and sometimes had the wrong sign.", "Doping only moves the Fermi level in the static crystal's bands, which is crude at 10²¹ per cm³. Phonon drag and polarons are left out, and whether the crystal can be so doped or so heated isn't calculated.", "The remaining notes are on the crystal's structure and ground state.", "The gap in r²SCAN+rVV10 is typically 20 to 30% too narrow, by our tests.", "With spin–orbit coupling a gap in r²SCAN+rVV10 is usually too narrow, so it needn't be nearer the real one than the gap without."], "caution": "Some of these results are doubtful; see the notes after them.", "structure": {"cell": {"a": 4.654, "c": 11.467}, "sites": [["Ba", "1a", 0, 0, 0], ["Ba", "2d", "1/3", "2/3", 0.3124], ["Te", "1b", 0, 0, 0.5], ["S", "2d", "1/3", "2/3", 0.8436]], "relaxed_in": "r²SCAN+rVV10", "starting_structure": "a calculated one from the Open Quantum Materials Database"}, "values": {"net_doping_per_cm3": [1e+18, 1e+19, 1e+20, 1e+21], "seebeck_coefficient_microvolt_per_K": {"300 K": [481, 288, 121, 30], "600 K": [579, 382, 195, 80], "900 K": [646, 449, 258, 123]}, "seebeck_coefficient_with_scattering_by_density_of_states_microvolt_per_K": {"300 K": [411, 218, 69, -10], "600 K": [513, 316, 134, 5], "900 K": [572, 375, 184, 35]}, "seebeck_coefficient_by_axis_microvolt_per_K": {"a": {"300 K": [486, 292, 124, 29], "600 K": [583, 385, 197, 79], "900 K": [648, 451, 260, 123]}, "c": {"300 K": [425, 228, 39, 76], "600 K": [510, 313, 129, 116], "900 K": [594, 398, 216, 132]}}, "conductivity_over_relaxation_time_1e18_per_ohm_m_s": {"300 K": [0.029, 0.29, 2.3, 11], "600 K": [0.021, 0.21, 1.9, 11], "900 K": [0.016, 0.16, 1.5, 11]}, "conductivity_over_relaxation_time_by_axis_1e18_per_ohm_m_s": {"a": {"300 K": [0.04, 0.4, 3.4, 16], "600 K": [0.03, 0.3, 2.7, 16], "900 K": [0.024, 0.24, 2.2, 16]}, "c": {"300 K": [0.007, 0.065, 0.32, 0.75], "600 K": [0.003, 0.029, 0.2, 0.84], "900 K": [0.0017, 0.017, 0.14, 0.83]}}, "undoped_seebeck_coefficient_microvolt_per_K": {"900 K": -645}, "undoped_seebeck_coefficient_with_scattering_by_density_of_states_microvolt_per_K": {"900 K": -662}, "undoped_seebeck_coefficient_by_axis_microvolt_per_K": {"a": {"900 K": -502}, "c": {"900 K": -1054}}, "undoped_conductivity_over_relaxation_time_1e18_per_ohm_m_s": {"900 K": 0.0003}, "undoped_conductivity_over_relaxation_time_by_axis_1e18_per_ohm_m_s": {"a": {"900 K": 0.00034}, "c": {"900 K": 0.00024}}, "undoped_carriers_of_each_sign_per_cm3": {"900 K": 3900000000000000.0}, "fermi_level_below_the_valence_band_top_eV": {"300 K": [-0.08, -0.02, 0.06, 0.27], "600 K": [-0.23, -0.11, 0.03, 0.25], "900 K": [-0.4, -0.22, -0.03, 0.22]}, "conductivity_mass_in_electron_masses": {"300 K": [0.96, 0.99, 1.2, 2.6], "600 K": [1.3, 1.4, 1.5, 2.5], "900 K": [1.7, 1.7, 1.8, 2.6]}, "seebeck_mass_in_electron_masses": {"300 K": [0.91, 0.92, 0.98, 1.0], "600 K": [0.97, 0.97, 0.99, 1.4], "900 K": [1.1, 1.1, 1.1, 1.6]}, "highest_power_factor_over_relaxation_time_1e10_W_per_m_K2_s": {"300 K": 3.6, "600 K": 7.3, "900 K": 16}, "doping_at_that_power_factor_per_cm3": {"300 K": 6e+19, "600 K": 2e+20, "900 K": 1e+21}, "seebeck_coefficient_at_that_power_factor_microvolt_per_K": {"300 K": 153, "600 K": 164, "900 K": 123}, "gap_of_these_bands_eV": 1.65}, "ground_state": {"method": "r²SCAN+rVV10", "program": "dft", "energy_above_hull_meV_per_atom": 27, "magnetic_order": "none"}, "notes_on_the_results": {"notes": ["The bands have a gap of 1.65 eV, against a gap of 1.87 eV without spin–orbit coupling.", "Within 0.3 eV of their top, the valence bands have maxima at Γ (one valley) and at Γ (one valley, 0.30 eV lower).", "The sums count the calculated bands' states within 1.2 eV of the band edges, with BoltzTraP2's limit on the Fermi function's argument (fd._FD_XMAX) set to 60. For the second set, our script finds the mean squared velocity at each energy in bins of 0.005 meV, on up to eight randomly shifted k-meshes.", "BoltzTraP2 interpolated the bands from 474 k-points that symmetry leaves distinct, and misses further points near the edges by about 1 meV. The crystal's lattice planes lie up to 11.5 Å apart, so each k-point near a band edge was put on a line of 12 across the zone, at right angles to those planes. As a check, the sums were repeated with lines of half as many, and with a Fourier series that is smoother from one line to the next, each time with other random shifts. That changes the given tables of Seebeck coefficients and conductivities by 1% or less, with a coefficient's size taken as at least 86 μV/K and at most 500.", "The undoped values hang on the gap, and the coefficient above all on the assumption that electrons and holes have the same relaxation time. At 900 K they hold only for a perfect crystal, since a real one's defects can outnumber so few carriers. At 300 and 600 K so few carriers cross the gap that they aren't given.", "The values without an axis are for grains of all orientations side by side. It can conduct under 5% as well along c as it does at best, so the coefficient there is of little use.", "The highest power factor is sought among the dopings of 10¹⁷ to 10²¹ per cm³ that give the coefficient the carriers' own sign, and leave the Fermi level within 0.5 eV of the gap. At 900 K it is still rising at one of those limits."]}, "run_times": {"this_property": ["r²SCAN single point, 2 runs (6 atoms): 5 s (50 k-points) and 10 s (243 k-points) on 4 vCPUs (AMD EPYC).", "r²SCAN single point with band energies, 2 runs (6 atoms, 50 k-points): 8 s (bands at 20 k-points) and 10 s (bands at 52 k-points) on 4 vCPUs (AMD EPYC).", "r²SCAN+SOC single point with band energies, 3 runs (6 atoms, 50 k-points): from 12 s (bands at 31 k-points) to 22 s (bands at 83 k-points) on 16 vCPUs (Intel Xeon), summing to 55 s.", "r²SCAN+SOC single point with band energies, 2 runs (6 atoms, 50 k-points, bands at 148 k-points): 2.0 min each on 4 vCPUs (Intel Xeon).", "BoltzTraP2, band interpolation and Boltzmann transport, 3 runs (6 atoms, 5 bands): from 8 s (366 irreducible k-points) to 9 s (474 irreducible k-points) on 4 vCPUs (AMD EPYC), summing to 26 s.", "BoltzTraP2, band interpolation and search for valleys (6 atoms, 5 bands, 184 irreducible k-points): 2 s on 4 vCPUs (Intel Xeon).", "Together these used 35 vCPU-minutes."]}}